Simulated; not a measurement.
{"property": "core-level binding energies and their shifts (XPS)", "surface": "β-Si₃N₄(0001) with 6.0 NH₂ and 6.0 NH per nm²", "species": "AcOH (acetic acid), adsorbed whole. No atom of it is within bonding distance of the surface. It donates 1 hydrogen bond and accepts 1 hydrogen bond.", "structure_from": "r²SCAN+rVV10 in our DFT code relaxed it, after a search with a learned potential. It's the lowest structure found in which the adsorbate stays whole, and its reactions, which may lead lower, weren't searched for. In that functional it lies at -0.76 eV from the clean slab and the free adsorbate.", "series": ["Core levels after adsorption of the carboxylic acids, RCOOH, on β-Si₃N₄(0001) with 6.0 NH₂ and 6.0 NH per nm², changing the group R", "Core levels after adsorption of AcOH on NHx-ended nitrides, changing the nitride", "Core levels after adsorption of AcOH on NHx-ended silicon nitride, changing its form and face", "Core levels after adsorption of AcOH on the metals, nitrides and oxides that meet in selective deposition, changing the surface", "Core levels after adsorption of AcOH on β-Si₃N₄(0001), changing how the surface is ended"], "slab": "The slab was cut from the bulk crystal, with five atomic planes. Its lowest layers are held at the bulk's places, and their cut bonds are capped with H. Its top was annealed with the learned potential PET-MAD-S 1.6, and r²SCAN+rVV10 then chose among several forms. Here its cell has 45 Si, 69 N, 49 H, 2 C and 2 O in all, on 1.50 nm², which makes 0.67 of the added species per nm². The crystal's own narrow channels run straight through the slab, to its held back.", "definition": "A binding energy is the energy that takes one electron out of that atom's core shell, with the other electrons relaxed and the nuclei held, as in the main line of an X-ray photoelectron spectrum (XPS). It counts from the clean face's vacuum level, with the substrate's own lines held where they are on the clean face, as spectra are aligned in practice. A measured spectrum counts from the sample's Fermi level, and so lies several eV lower, so it's the distances between the lines here, the substrate's included, that compare with one. A shift is this line less the other, so that a positive one is a higher binding energy. Its initial-state part is the change in the depth of the shell's Kohn–Sham level without a hole, and its final-state part is the rest, which is negative where the hole is better screened. Satellites, multiplets and vibrations are left out.", "method": "Plane-wave PAW DFT in VASP 6.6.1, in r²SCAN, HSE06 and PBEsol, all on that one structure, with a cutoff of 450 eV, real-space projectors, Gaussian smearing of 0.05 eV, the Γ point, and the Coulomb kernel cut off across the vacuum. The PAW files are Si_GW, N_GW, H, C and O. Each energy is the difference of two self-consistent total energies, with and without the hole (ΔSCF). The hole is spherical and has no spin, and the rest of the core is frozen. The runs have no spin. The electron leaves the slab. Our own classical correction turns the thin slab, with a hole in every cell, into a thick solid with one hole. It treats the hole as a charge in a layered dielectric (after Komsa and Pasquarello, Phys. Rev. Lett. 110, 095505, 2013), whose permittivity is the slab's own answer to a field in r²SCAN. With a hole the bands' fillings are held, with few or no empty bands, so VASP's warnings of too few bands and of their order are expected. The energy is minimised until a step gains under 3 meV, or for at most 16 steps (twice, if those still gain over 30), in PBEsol from the ground state's orbitals, and then in each other functional from the last one's. That aims at the state which grows out of the ground state, though where the hole pulls an empty level down, electrons can drift into it. Charges are Bader's, from critic2, and count the hole's own. They're only a rough guide to a shift, since a hole makes its atom's basin swell, and the border between two atoms of one element moves easily. So a species' gain of Bader electrons overstates what the hole draws from the slab, most of all where its atom is bonded to the surface. A bond here is a distance within about 0.4 Å of the sum of two covalent radii.", "scale": "The calculation gives only differences, so each functional is made to match one measured line of each element, which no shift depends on: O 1s at 539.9 eV in H2O gas (as given by Ozaki et al., 2016); C 1s at 290.84 eV in CH4 gas (as given by Wang and Chong, 2025); N 1s at 405.52 eV in NH3 gas (as given by Jana and Herbert, 2023); Si 2p3/2 at 107.1 eV in SiH4 gas (our estimate from the 107.3 eV that Ozaki et al., 2016 give for Si 2p, which we take for the doublet's centre).", "known_errors": "Our lab check was on OH, water and small molecules on oxides, half of them on TiO₂. r²SCAN missed 14 measured shifts between two lines of one element in one sample by 0.30 eV on average, or 11% of their mean size (HSE06 by 0.31 eV and PBEsol by 0.29 eV), and by 1.1 at most, and had the right sign in 14 of the 14 of 0.2 eV or more. It missed 4 distances between lines of unlike elements by 0.34 eV on average, or 0.16% (HSE06 by 0.26 eV and PBEsol by 0.53 eV), and by 0.5 at most. That met our own marks. It had no case like this one, with such a species on this sort of substrate, so these values' errors may be larger. On the molecules by which we chose the PAW files, r²SCAN's shifts differed on average from those of all-electron PySCF, whose whole core relaxes, by 0.03 eV for O (2%; 8 molecules; 0.05 eV in the final-state part alone), 0.05 eV for C (1%; 10 molecules; 0.03 eV in the final-state part alone), 0.04 eV for N (1%; 8 molecules; 0.02 eV in the final-state part alone) and 0.18 eV for Si (7%; 6 molecules; 0.11 eV in the final-state part alone). In tests on a few insulators and semiconductors, a line moved by 0.03 eV on average and 0.16 at most with the holes twice as far apart, at the same coverage (21 holes, in PBEsol); by 0.03 eV on average and 0.10 at most with a thicker slab (9 holes, in PBEsol); by 0.01 eV on average and 0.08 at most with a finer k-mesh (15 holes, in PBEsol); by 0.03 eV on average and 0.13 at most with a cutoff of 600 eV and exact projectors (9 holes, in r²SCAN). Between our thin slabs of one compound, the distance of the substrate's own lines from each other varies by up to about 0.4 eV (0.7 in SrTiO₃). No shift of a surface species from a free molecule was checked against measurements, and such a one also has the error of the face's vacuum level. The lines are for this coverage, and include the field of the species in the other cells. In three PBEsol tests outside metals, a quarter of the coverage moved a line by 0.14 to 0.37 eV, or 14 to 27% of the species' change to the vacuum level. A line also depends on its structure: bonds 0.02 Å shorter moved one molecule's Hf 4f by 0.22 eV.", "substrate": {"about": "Its own lines are of a hole on one atom near the clean slab's middle, which is only 4 Å under its outermost atoms, moved by their initial-state shifts to the mean of that element's atoms there.", "binding_energy_eV": {"Si 2p3/2": {"r²SCAN": 104.67, "HSE06": 104.68, "PBEsol": 104.55}, "N 1s": {"r²SCAN": 400.42, "HSE06": 400.44, "PBEsol": 400.55}}, "standard_deviation_of_those_atoms'_levels_in_r²SCAN_eV": {"Si": 0.05, "N": 0.1}, "electronic_permittivity_in_the_slab's_middle_in_r²SCAN": 4.1, "change_of_the_vacuum_level_from_the_clean_face's_in_r²SCAN_eV": 0.38}, "lines": [{"line": "O 1s", "atom": "O1", "which_is": "O in AcOH (which has no bond to the surface), bonded to H and C", "atoms_like_it_with_itself": 1, "bond_lengths_ang": {"H": [1.05], "C": [1.32]}, "hydrogen_bonds": ["donated to N, 1.57 Å from the H"], "height_over_the_clean_face's_outermost_heavy_atom_ang": 1.9, "binding_energy_eV": {"r²SCAN": 536.78, "HSE06": 536.75, "PBEsol": 536.76}, "shifts": [{"from": "free AcOH's O bonded to H and C", "eV": {"r²SCAN": -3.36, "HSE06": -3.4, "PBEsol": -3.38}, "initial-state_part_in_r²SCAN_eV": -1.69, "final-state_part_in_r²SCAN_eV": -1.67}], "in_r²SCAN": {"bader_charge_without_and_with_the_hole_e": [-1.26, -0.73], "species'_gain_of_bader_electrons_with_the_hole": 0.15, "correction_for_the_hole's_images_already_included_eV": 2.41}}, {"line": "C 1s", "atom": "C2", "which_is": "C in AcOH (which has no bond to the surface), bonded to 2 O and C", "atoms_like_it_with_itself": 1, "bond_lengths_ang": {"O": [1.22, 1.32], "C": [1.5]}, "height_over_the_clean_face's_outermost_heavy_atom_ang": 2.5, "rerun": "So r²SCAN and HSE06 were run again from r²SCAN's own ground state, which stops sooner, with less of that transfer, and those are the values here. Where a transfer is real, the first value may be the better one. PBEsol's correction for the images takes the new dipole too. At first r²SCAN gave 292.52 eV.", "doubt": "Its energy was slow to settle, probably as electrons drifted into a level that the hole pulls down. So every functional's value may include some or all of that transfer, and a measured line may be split, or lie higher. ", "binding_energy_eV": {"r²SCAN": 292.92, "HSE06": 293.12, "PBEsol": 292.76}, "shifts": [{"from": "free AcOH's C bonded to 2 O and C", "eV": {"r²SCAN": -2.34, "HSE06": -2.35, "PBEsol": -2.4}, "initial-state_part_in_r²SCAN_eV": -1.04, "final-state_part_in_r²SCAN_eV": -1.3}], "in_r²SCAN": {"bader_charge_without_and_with_the_hole_e": [1.65, 0.47], "species'_gain_of_bader_electrons_with_the_hole": 0.15, "correction_for_the_hole's_images_already_included_eV": 2.46}}, {"line": "O 1s", "atom": "O3", "which_is": "O in AcOH (which has no bond to the surface), bonded to C", "atoms_like_it_with_itself": 1, "bond_lengths_ang": {"C": [1.22]}, "hydrogen_bonds": ["accepted from N, 2.17 Å from the H"], "height_over_the_clean_face's_outermost_heavy_atom_ang": 2.3, "binding_energy_eV": {"r²SCAN": 535.84, "HSE06": 535.81, "PBEsol": 535.88}, "shifts": [{"from": "free AcOH's O bonded to C", "eV": {"r²SCAN": -2.35, "HSE06": -2.38, "PBEsol": -2.38}, "initial-state_part_in_r²SCAN_eV": -1.09, "final-state_part_in_r²SCAN_eV": -1.26}], "in_r²SCAN": {"bader_charge_without_and_with_the_hole_e": [-1.23, -0.69], "species'_gain_of_bader_electrons_with_the_hole": 0.1, "correction_for_the_hole's_images_already_included_eV": 2.47}}, {"line": "C 1s", "atom": "C4", "which_is": "C in AcOH (which has no bond to the surface), bonded to 3 H and C", "atoms_like_it_with_itself": 1, "bond_lengths_ang": {"H": [1.09, 1.09, 1.09], "C": [1.5]}, "height_over_the_clean_face's_outermost_heavy_atom_ang": 3.4, "binding_energy_eV": {"r²SCAN": 289.68, "HSE06": 289.72, "PBEsol": 289.63}, "shifts": [{"from": "free AcOH's C bonded to 3 H and C", "eV": {"r²SCAN": -1.9, "HSE06": -1.89, "PBEsol": -1.93}, "initial-state_part_in_r²SCAN_eV": -0.95, "final-state_part_in_r²SCAN_eV": -0.95}], "in_r²SCAN": {"bader_charge_without_and_with_the_hole_e": [0.01, -1.1], "species'_gain_of_bader_electrons_with_the_hole": 0.07, "correction_for_the_hole's_images_already_included_eV": 2.61}}], "agreement_of_the_functionals": {"shifts_whose_sign_they_agree_on": 4, "shifts_whose_sign_they_disagree_on": 0, "their_mean_span": "0.04 eV, or 2% of the shifts' mean size"}, "structure": {"about": "In Å, with z along the outward normal. The atoms with lines are numbered, and the rest of the species and the slab's nearest atoms follow.", "cell_ang": [[13.158, 0.0, 0.0], [-6.579, 11.395, 0.0], [0.0, 0.0, 23.0]], "atoms": ["O1 0.00 0.00 0.00", "C2 0.39 1.11 0.59", "O3 1.47 1.65 0.40", "C4 -0.67 1.69 1.49", "H -1.15 0.91 2.08", "H -1.43 2.15 0.86", "H -0.24 2.45 2.14", "H 0.71 -0.26 -0.73", "N 1.75 -0.61 -1.85", "H 2.58 -0.30 -1.37", "H 1.77 -1.62 -1.98", "H 0.53 2.92 -1.07", "H -1.50 -0.62 -1.68", "Si 1.36 0.25 -3.34", "H -0.68 1.08 -2.70", "H 3.59 2.67 -1.06", "N -0.33 0.43 -3.40", "N -0.01 3.12 -1.91", "N -2.46 -0.84 -1.91", "H -0.65 3.89 -1.77", "H -2.96 -1.12 -1.07", "N 2.02 1.82 -3.19"]}, "run_times": ["the ground state of a slab in VASP, in PBEsol and then r²SCAN and then HSE06, with its answer to a field (167 atoms): 1,974 s on 16 vCPUs (AMD EPYC).", "a core hole of a slab in VASP, in PBEsol and then r²SCAN and then HSE06, 4 runs (167 atoms): 678 to 1,624 s each on 16 vCPUs (AMD EPYC, Intel Xeon).", "a core hole of a slab in VASP, in r²SCAN and then HSE06 (167 atoms): 1,377 s on 16 vCPUs (AMD EPYC)."]}